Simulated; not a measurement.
{"formula": "ZrH", "space_group": "P4_2/mmc", "property": "Raman spectrum", "method": {"name": "harmonic modes at Γ, from force constants by perturbation theory in r²SCAN", "program": "Our DFT code, with our own scripts for the modes and their symmetries", "known_error": "In our tests on 8 metals, half of 23 measured Raman lines were met within 2.1%, but three were 13 to 15% off."}, "notes": ["Only a few kinds of bond are examined in naming a mode's motion, so it may also stretch others.", "The lines' areas aren't calculated.", "The k-points can move a metal's low modes far: in our tests a denser mesh raised one by half in one metal, and made a large imaginary one real in another."], "caution": "Some of these results are doubtful; see the notes after them.", "structure": {"cell": {"a": 3.247, "c": 4.973}, "sites": [["Zr", "2c", 0, 0.5, 0], ["H", "2e", 0, 0, 0.25]], "relaxed_in": "r²SCAN", "starting_structure": "a measured one, of the deuterated compound, from the Crystallography Open Database"}, "values": {"lines_allowed_by_symmetry": 2, "strongest_line_cm-1": null, "strongest_line_percent_of_area": null, "strongest_line_efficiency_1e-9_per_cm_per_sr": null, "total_efficiency_1e-9_per_cm_per_sr": null, "lines": [{"frequency_cm-1": 1258, "symmetry": "Eg", "kinetic_energy_and_motion": "H 100%; stretches Zr–H"}, {"frequency_cm-1": 1316, "symmetry": "B1g", "kinetic_energy_and_motion": "H 100%; stretches Zr–H"}], "optical_modes_by_where_symmetry_allows_them": {"Raman": "B1g + Eg", "infrared": "A2u + 2Eu", "neither Raman nor infrared": "B2u"}}, "ground_state": {"method": "r²SCAN", "program": "our DFT code", "energy_above_hull_meV_per_atom": 0, "magnetic_order": "none"}, "repeats": [{"of": "the Raman spectrum", "report": ["Where the record gives no value, any figure that this repeat has for it isn't a value either.", "The force constants were calculated again, by displacements in VASP with r²SCAN, on the first calculation's structure, with no atom relaxed again. The highest mode lies at 1315 cm⁻¹."]}], "notes_on_the_results": {"notes": ["In r²SCAN the crystal has no gap, so any laser would be in resonance.", "A separate calculation of its harmonic spectrum, by frozen waves, found no imaginary mode at its own wavevectors."]}, "run_times": {"this_property": ["Our DFT code, r²SCAN DFPT Γ-point phonons with their ground state (4 atoms, 3,600 k-points): 2.1 min on 16 vCPUs (Intel Xeon)."]}}